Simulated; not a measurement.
{"material": "Im-3m Mo(100) on P4/nmm ZrSiS(001)", "family": "joints between two conductors", "design": {"substrate": "ZrSiS", "film": "Mo", "fit": 1}, "method": "One abrupt interface between two stoichiometric slabs in vacuum, at 0 K, with the film strained to the substrate. Indices are on the axes of each space group's standard setting. Each crystal was relaxed beforehand in r²SCAN+rVV10 in VASP. The learned potential PET-MAD ranked its faces and endings, and with D3 chose the arrangement, and but for magnetic metals and some other magnets set the film's thinning and inner displacements and each slab's far face, which DFT holds as they are. r²SCAN+rVV10 in our DFT code (PAW, 480 eV, dipole correction) relaxed up to 6 Å on each side of the interface, and the same atoms of each slab alone, for up to three pairs of endings. The values are those of the pair with the highest work of separation less the cost of its two cuts, which is the potential's less what the bare slabs gain in DFT.", "check_against_measurements": {"summary": "The works were compared with published values for 30 pairs. The 6 pairs of solid elements, whose values rest on estimated surface energies, were 0.27 J/m² off (root mean square), but the 24 of a metal on a carbide, nitride or boride, mostly measured as liquid drops and then raised by 28% (the median by which the solid metals' calculated surface energies exceed their liquids' measured surface tensions), were 1.3 J/m² too high on average, and their differences hardly beat predicting none (1.15 against 1.26 J/m²). The work functions of 41 faces, nearly all of elements, were 0.31 eV off, and 0.11 eV too low on average. Works between other compounds, and the distance, are unchecked. About a fifth of the library was added after this comparison: most of its magnets, ordered alloys and semimetals, every crystal of over 24 atoms, and those with Pr, Nd or a noble gas.", "properties": {"work of separation": {"bar": "missed, with an error in a change of 1.18 J/m², against a bar of 0.45 and 1.44 for predicting no change", "least_change_taken_as_resolved": "1.45 J/m²"}, "contact potential": {"bar": "missed, with an error in a change of 0.41 eV, against a bar of 0.30 and 0.82 for predicting no change", "least_change_taken_as_resolved": "0.45 eV"}}}, "warnings": ["Nothing tests how far the two crystals would react in time, or whether this interface could be grown. Other faces, endings or oxygen contents can give very different values."], "caution": "Some of these results are doubtful; see the notes after them.", "substrate": {"formula": "ZrSiS", "space_group": "P4/nmm", "lattice_lengths_A": [3.544, 3.544, 8.116], "face": "(001)", "cells_in_the_ending": 1, "outer_planes_before_relaxing": "S, Zr at 0.9 Å", "on_the_relaxed_bare_face": "each element's outermost atom lies at a depth of 0.0 Å for S, 1.0 Å for Zr and 3.1 Å for Si", "bare_work_function_eV": 4.79}, "film": {"formula": "Mo", "space_group": "Im-3m", "lattice_lengths_A": [3.149, 3.149, 3.149], "face": "(100)", "cells_in_the_ending": 1, "outer_planes_before_relaxing": "Mo, Mo at 1.6 Å", "note": "The lattice lengths are the unstrained crystal's, and the bare levels the strained film's.", "bare_work_function_eV": 3.88}, "fit": "5 cells of Mo(100) on 4 of ZrSiS(001), with [012] along [100], in 50.2 Å² and 88 atoms; the film is strained by +0.7% and +0.7% in the plane and −0.3% along its normal", "values": {"work_of_separation_J_per_m2": 2.41, "shortest_distance_across_A": 2.34, "contact_potential_eV": -0.91}, "standard_errors": {}, "definitions": {"work_of_separation_J_per_m2": "The energy to part the interface into two relaxed slabs, with the film still strained.", "shortest_distance_across_A": "The shortest distance between an atom of the substrate and one of the film.", "contact_potential_eV": "The film's work function less the substrate's, on the bare faces that join."}, "search": ["the learned potential PET-MAD, with D3's dispersion, relaxed 32 placings, and has a work of separation of 2.56 J/m² for this one", "ZrSiS ends, before relaxing and in one cell of its face, in S, Zr at 0.9 Å"], "other_endings": [], "bonding": "shortest distance across 2.34 Å (Mo–S, the film's atom first); contacts within 1.17 times their covalent radii and 0.7 Å of both atoms' shortest: Mo–S 17.9 per nm² at 2.34–2.66 Å, Mo–Zr 8.0 per nm² at 3.18 Å", "structure": {"cell_A": [[7.088, 0.0, 0.0], [0.0, 7.088, 0.0], [0.0, 0.0, 40.32]], "symbols": "S Zr Si Si Zr S S Zr Si Si Zr S S Zr Si Si Zr S S Zr Si Si Zr S S Zr Si Si Zr S S Zr Si Si Zr S S Zr Si Si Zr S S Zr Si Si Zr S Mo Mo Mo Mo Mo Mo Mo Mo Mo Mo Mo Mo Mo Mo Mo Mo Mo Mo Mo Mo Mo Mo Mo Mo Mo Mo Mo Mo Mo Mo Mo Mo Mo Mo Mo Mo Mo Mo Mo Mo", "substrate_atoms": 48, "positions_from_the_learned_potential_A": [[1.77, 0.0, 6.67], [0.0, 1.77, 7.63], [7.09, 0.0, 9.79], [1.77, 1.77, 9.79], [1.77, 0.0, 11.95], [0.0, 1.77, 12.83], [1.77, 0.0, 14.81], [0.0, 1.77, 15.7], [7.08, 0.0, 17.87], [1.77, 1.76, 17.87], [1.75, 7.08, 20.01], [7.09, 1.77, 21.44], [1.77, 3.55, 6.67], [0.0, 5.32, 7.63], [7.09, 3.54, 9.79], [1.77, 5.32, 9.79], [1.77, 3.54, 11.95], [0.0, 5.32, 12.83], [1.77, 3.54, 14.81], [0.0, 5.32, 15.7], [0.01, 3.54, 17.87], [1.77, 5.31, 17.85], [1.78, 3.52, 20.01], [0.0, 5.31, 20.93], [5.32, 0.0, 6.67], [3.55, 1.77, 7.63], [3.54, 0.0, 9.79], [5.32, 1.77, 9.79], [5.32, 0.0, 11.95], [3.54, 1.77, 12.83], [5.32, 0.0, 14.81], [3.54, 1.77, 15.7], [3.54, 0.0, 17.85], [5.32, 1.78, 17.87], [5.31, 0.02, 20.01], [3.55, 1.77, 20.93], [5.32, 3.55, 6.67], [3.55, 5.32, 7.63], [3.54, 3.54, 9.79], [5.32, 5.32, 9.79], [5.32, 3.54, 11.95], [3.54, 5.32, 12.83], [5.32, 3.54, 14.81], [3.54, 5.32, 15.7], [3.55, 3.54, 17.85], [5.32, 5.32, 17.85], [5.33, 3.55, 20.01], [3.55, 5.31, 20.69], [0.01, 1.77, 33.65], [0.71, 3.9, 32.31], [0.0, 1.77, 30.66], [0.71, 3.9, 29.14], [0.0, 1.77, 27.54], [0.72, 3.9, 26.0], [0.0, 1.77, 24.44], [0.57, 3.88, 22.9], [1.42, 6.02, 33.65], [2.13, 1.06, 32.31], [1.42, 6.02, 30.66], [2.13, 1.06, 29.14], [1.42, 6.02, 27.53], [2.13, 1.05, 26.0], [1.44, 6.04, 24.39], [2.12, 1.2, 22.9], [4.26, 0.35, 33.65], [4.96, 2.48, 32.31], [4.25, 0.35, 30.66], [4.96, 2.48, 29.14], [4.25, 0.35, 27.53], [4.95, 2.49, 26.0], [4.27, 0.33, 24.39], [4.98, 2.33, 22.9], [5.68, 4.61, 33.65], [6.38, 6.73, 32.31], [5.67, 4.61, 30.66], [6.38, 6.73, 29.14], [5.67, 4.61, 27.53], [6.37, 6.72, 26.0], [5.65, 4.59, 24.39], [6.52, 6.74, 22.9], [2.84, 3.19, 33.65], [3.55, 5.31, 32.31], [2.84, 3.19, 30.66], [3.54, 5.31, 29.14], [2.84, 3.19, 27.53], [3.54, 5.31, 26.06], [2.82, 3.21, 24.39], [3.55, 5.31, 23.03]], "relaxed_positions_A": [[1.77, 0.0, 6.67], [0.0, 1.77, 7.63], [7.09, 0.0, 9.79], [1.77, 1.77, 9.79], [1.77, 0.0, 11.95], [0.0, 1.77, 12.83], [1.77, 0.0, 14.81], [0.0, 1.77, 15.7], [7.08, 0.01, 17.9], [1.76, 1.77, 17.9], [1.78, 7.06, 20.05], [7.09, 1.77, 21.44], [1.77, 3.55, 6.67], [0.0, 5.32, 7.63], [7.09, 3.54, 9.79], [1.77, 5.32, 9.79], [1.77, 3.54, 11.95], [0.0, 5.32, 12.83], [1.77, 3.54, 14.81], [0.0, 5.32, 15.7], [0.0, 3.54, 17.9], [1.76, 5.31, 17.88], [1.8, 3.55, 20.05], [0.0, 5.31, 21.01], [5.32, 0.0, 6.67], [3.55, 1.77, 7.63], [3.54, 0.0, 9.79], [5.32, 1.77, 9.79], [5.32, 0.0, 11.95], [3.54, 1.77, 12.83], [5.32, 0.0, 14.81], [3.54, 1.77, 15.7], [3.54, 0.01, 17.88], [5.32, 1.78, 17.9], [5.29, -0.01, 20.05], [3.54, 1.77, 21.01], [5.32, 3.55, 6.67], [3.55, 5.32, 7.63], [3.54, 3.54, 9.79], [5.32, 5.32, 9.79], [5.32, 3.54, 11.95], [3.54, 5.32, 12.83], [5.32, 3.54, 14.81], [3.54, 5.32, 15.7], [3.55, 3.53, 17.88], [5.33, 5.32, 17.88], [5.31, 3.57, 20.05], [3.54, 5.32, 20.75], [0.01, 1.77, 33.69], [0.71, 3.9, 32.35], [0.0, 1.77, 30.7], [0.71, 3.9, 29.17], [0.0, 1.77, 27.55], [0.72, 3.91, 26.06], [0.0, 1.77, 24.47], [0.55, 3.88, 22.96], [1.43, 6.03, 33.69], [2.13, 1.06, 32.35], [1.42, 6.03, 30.7], [2.13, 1.06, 29.17], [1.42, 6.04, 27.55], [2.14, 1.05, 26.06], [1.45, 6.05, 24.43], [2.11, 1.22, 22.96], [4.26, 0.36, 33.69], [4.97, 2.48, 32.35], [4.25, 0.36, 30.7], [4.96, 2.48, 29.17], [4.27, 0.35, 27.55], [4.95, 2.49, 26.05], [4.28, 0.32, 24.43], [4.98, 2.32, 22.96], [5.68, 4.61, 33.69], [6.38, 6.73, 32.35], [5.67, 4.61, 30.7], [6.38, 6.73, 29.17], [5.67, 4.59, 27.55], [6.37, 6.72, 26.05], [5.63, 4.58, 24.43], [6.54, 6.75, 22.96], [2.84, 3.19, 33.69], [3.55, 5.32, 32.35], [2.84, 3.19, 30.7], [3.54, 5.31, 29.17], [2.82, 3.19, 27.55], [3.54, 5.31, 26.09], [2.81, 3.22, 24.43], [3.54, 5.31, 23.09]], "largest_force_eV_per_A": 0.045}, "notes_on_the_results": {"warnings": ["ZrSiS has few states at its Fermi level, which its faces, strain or doping can therefore move, and it's calculated without spin–orbit coupling."]}, "run_times": ["structure search with the learned potential PET-MAD and D3 (88 atoms): 134 s on 16 vCPUs (AMD EPYC).", "r²SCAN+rVV10 relaxation of a slab in our DFT code, 3 runs (40 to 88 atoms): 18 to 125 s each on 16 vCPUs (Intel Xeon).", "r²SCAN+rVV10 single point of a slab in our DFT code (88 atoms): 233 s on 60 vCPUs (Intel Xeon).", "r²SCAN+rVV10 single point of a slab in our DFT code, 2 runs (40 to 48 atoms): 45 to 132 s each on 16 vCPUs (Intel Xeon)."]}